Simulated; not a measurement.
{"formula": "Ti2VC2", "space_group": "Cmcm", "property": "plasma frequency and Fermi velocity", "method": {"name": "r²SCAN", "program": "The DFT code and BoltzTraP2 26.3.1", "known_error": "In our tests on 28 metals, its plasma frequencies missed the measured ones by 13% in the median and were mostly too high, most of all in the magnets Fe and FeSn, at 1.7 and 2.6 times the measured."}, "notes": ["BoltzTraP2 interpolated the bands from 1120 irreducible k-points. The sums over the Fermi surface are at 300 K, without spin–orbit coupling. The plasma frequency is Drude's, unscreened. All electrons are taken to have one mean free path λ, which isn't calculated. Correlations that make electrons heavier are left out.", "These are the figures of the magnetic order that is given, and can change much with that order."], "caution": "The crystal's structure or ground state is in some doubt; see the notes after the results.", "values": {"plasma_frequency_eV": 2.68, "rms_fermi_velocity_1e5_m_per_s": 2.46, "resistivity_times_mean_free_path_1e-16_ohm_m2": 18.2, "lowest_plasma_frequency_eV": 2.56, "highest_plasma_frequency_eV": 2.88, "resistivity_times_mean_free_path_along_best_axis_1e-16_ohm_m2": 15.5, "resistivity_times_mean_free_path_along_worst_axis_1e-16_ohm_m2": 21.3}, "structure": {"cell": {"a": 3.014, "b": 9.832, "c": 7.249}, "sites": [["Ti", "8f", 0, 0.3587, 0.0676], ["V", "4c", 0, 0.0855, 0.25], ["C", "4a", 0, 0, 0], ["C", "4c", 0, 0.7268, 0.25]], "relaxed_in": "r²SCAN", "starting_structure": "a calculated one from the Alexandria database"}, "ground_state": {"method": "r²SCAN", "program": "dft", "energy_above_hull_meV_per_atom": 115, "magnetic_order": "antiferromagnetic", "kind_of_order_is_decided_in_this_method": false}, "notes_on_the_results": {"notes": ["The plasma frequency is 2.88 eV along a, 2.59 along c and 2.56 along b, with a root mean square of 2.68. On their own k-mesh, these sums have 0.49 states per eV and atom at the Fermi level.", "The resistivity times λ is 15.5 × 10⁻¹⁶ Ω m² along a, 18.8 along c and 21.3 along b, with a harmonic mean of 18.2.", "The remaining notes are on the crystal's structure and ground state.", "The magnetic order is undecided, since the lowest states are too close to rank with confidence. Only some starts reach its moments, and DFT often gives such a metal moments that the real one lacks, so this one's may not be real."]}, "run_times": {"this_property": ["r²SCAN single point with band energies, 9 runs (20 atoms, 432 k-points, spin-polarised): from 27 s (bands at 75 k-points) to 55 s (bands at 320 k-points) on 16 vCPUs (AMD EPYC), summing to 6.7 min.", "BoltzTraP2, band interpolation and Boltzmann transport, 4 runs (20 atoms, 22 bands): from 4 s (75 irreducible k-points) to 16 s (1,120 irreducible k-points) on 4 vCPUs (AMD EPYC), summing to 33 s.", "Together these used 1.8 vCPU-hours."]}}